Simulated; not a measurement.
{"formula": "La5O2NS4", "space_group": "C2/m", "property": "band gap under pressure", "method": {"name": "r²SCAN, from cells of slightly less and more volume with the shape and atoms relaxed, at 0 K", "program": "dft", "known_error": "In our tests of r²SCAN on nine mostly stiff crystals without moments, the gap's dE/d ln V was on average 1.0 eV from the measured one and its dE/dP 7 meV per GPa, though a soft crystal's error per GPa can be many times that."}, "notes": ["The remaining notes are on the crystal's structure and ground state.", "The gap in r²SCAN is typically 20 to 30% too narrow, by our tests."], "caution": "Some of these results are doubtful; see the notes after them.", "structure": {"cell": {"a": 15.785, "b": 4.097, "c": 16.789, "beta": 101.03}, "sites": [["La", "4i", 0.0165, 0, 0.1673], ["La", "4i", 0.0777, 0, 0.5933], ["La", "4i", 0.2666, 0, 0.2064], ["La", "4i", 0.3591, 0, 0.5859], ["La", "4i", 0.3756, 0, 0.9755], ["O", "4i", 0.138, 0, 0.0964], ["O", "4i", 0.4966, 0, 0.0857], ["N", "4i", 0.0728, 0, 0.4504], ["S", "4i", 0.1786, 0, 0.9005], ["S", "4i", 0.2869, 0, 0.4057], ["S", "4i", 0.3426, 0, 0.7567], ["S", "4i", 0.453, 0, 0.2835]], "relaxed_in": "r²SCAN", "starting_structure": "a calculated one from the Materials Project"}, "values": {"gap_slope_with_pressure_meV_per_GPa": -10.5, "gap_slope_with_log_volume_eV": 0.84, "least_direct_gap_slope_with_log_volume_eV": 0.96, "hydrostatic_bulk_modulus_GPa": 80.5}, "ground_state": {"method": "r²SCAN", "program": "dft", "energy_above_hull_meV_per_atom": 3, "band_gap_eV": 1.71, "magnetic_order": "none"}, "notes_on_the_results": {"notes": ["With 2% less and more volume (steps of 0.02 in ln V), and the shape and atoms relaxed, the pressure changes by +1.69 and −1.53 GPa, which is a bulk modulus of 80.5 GPa. Each 1% of volume changes a by 0.31%, b by 0.22% and c by 0.44%, and the angles too.", "The r²SCAN gap changes by −17 meV when squeezed and by +16 meV when stretched, so dE/d ln V is 0.84 eV and dE/dP is −10.5 meV per GPa.", "The least direct gap changes by −20 meV when squeezed and by +19 meV when stretched, so its dE/d ln V is 0.96 eV and its dE/dP is −12.0 meV per GPa.", "A slope of under 1 eV in the volume is within the method's error, so even its sign is unsure."]}, "run_times": {"this_property": ["r²SCAN relaxation in a fixed cell, 7 runs (24 atoms, 80 k-points): from 30 s (3 steps) to 50 s (6 steps) on 16 vCPUs (AMD EPYC), summing to 4.7 min.", "r²SCAN single point with band energies, 3 runs (24 atoms, 24 k-points, bands at 34 k-points): 13 to 17 s each on 16 vCPUs (AMD EPYC), summing to 45 s.", "Together these used 87 vCPU-minutes."]}}